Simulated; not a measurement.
{"formula": "LiY3Tl4", "space_group": "R-3m", "property": "plasma frequency and Fermi velocity", "method": {"name": "r²SCAN", "program": "The DFT code and BoltzTraP2 26.3.1", "known_error": "In our tests on 28 metals, its plasma frequencies missed the measured ones by 13% in the median and were mostly too high, most of all in the magnets Fe and FeSn, at 1.7 and 2.6 times the measured."}, "notes": ["BoltzTraP2 interpolated the bands from 2128 irreducible k-points. The sums over the Fermi surface are at 300 K, without spin–orbit coupling. The plasma frequency is Drude's, unscreened. All electrons are taken to have one mean free path λ, which isn't calculated. Correlations that make electrons heavier are left out."], "values": {"plasma_frequency_eV": 3.9, "rms_fermi_velocity_1e5_m_per_s": 6.02, "resistivity_times_mean_free_path_1e-16_ohm_m2": 20.4, "lowest_plasma_frequency_eV": 3.86, "highest_plasma_frequency_eV": 3.98, "resistivity_times_mean_free_path_along_best_axis_1e-16_ohm_m2": 19.6, "resistivity_times_mean_free_path_along_worst_axis_1e-16_ohm_m2": 20.8}, "structure": {"cell": {"a": 5.213, "c": 26.364}, "sites": [["Li", "3a", 0, 0, 0], ["Y", "3b", 0, 0, 0.5], ["Y", "6c", 0, 0, 0.2557], ["Tl", "6c", 0, 0, 0.1234], ["Tl", "6c", 0, 0, 0.3738]], "relaxed_in": "r²SCAN", "starting_structure": "a calculated one from the Alexandria database"}, "ground_state": {"method": "r²SCAN", "program": "dft", "energy_above_hull_meV_per_atom": 8, "magnetic_order": "none"}, "notes_on_the_results": {"notes": ["The plasma frequency is 3.86 eV in the ab plane and 3.98 along c, with a root mean square of 3.90. On their own k-mesh, these sums have 0.42 states per eV and atom at the Fermi level.", "The resistivity times λ is 20.8 × 10⁻¹⁶ Ω m² in the ab plane and 19.6 along c, with a harmonic mean of 20.4."]}, "run_times": {"this_property": ["r²SCAN single point with band energies (8 atoms, 256 k-points, bands at 48 k-points): 17 s on 4 vCPUs (Intel Xeon).", "r²SCAN single point with band energies, 8 runs (8 atoms, 256 k-points): from 8 s (bands at 132 k-points) to 28 s (bands at 320 k-points) on 16 vCPUs, summing to 2.0 min.", "BoltzTraP2, band interpolation and Boltzmann transport, 5 runs (8 atoms): from 4 s (5 bands, 48 irreducible k-points) to 29 s (5 bands, 2,128 irreducible k-points) on 4 vCPUs (Intel Xeon), summing to 52 s.", "Together these used 37 vCPU-minutes."]}}